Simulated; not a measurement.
{"formula": "SiO2", "space_group": "Fd-3m", "property": "band gap under pressure", "method": {"name": "r²SCAN, from cells of slightly less and more volume with the shape and atoms relaxed, at 0 K", "program": "dft", "known_error": "In our tests of r²SCAN on nine mostly stiff crystals without moments, the gap's dE/d ln V was on average 1.0 eV from the measured one and its dE/dP 7 meV per GPa, though a soft crystal's error per GPa can be many times that."}, "notes": ["The remaining notes are on the crystal's structure and ground state.", "The gap in r²SCAN is typically 20 to 30% too narrow, by our tests."], "caution": "Some of these results are doubtful; see the notes after them.", "values": {"gap_slope_with_pressure_meV_per_GPa": null, "gap_slope_with_log_volume_eV": null, "least_direct_gap_slope_with_log_volume_eV": null, "hydrostatic_bulk_modulus_GPa": 158}, "measured": ["Measured on SiO2 (phase not stated): bulk modulus 37.8 GPa (298 K, crystalline, molar volume 22.69 cm3).", "Measured on SiO2 (amorphous, fused silica): bulk modulus 36.9 GPa (Corning 7940).", "Measured on SiO2 (amorphous, fused silica): bulk modulus 37 GPa (298 K, adiabatic)."], "structure": {"origin_choice": 2, "cell": {"a": 7.401}, "sites": [["Si", "8a", 0.125, 0.125, 0.125], ["O", "16c", 0, 0, 0]], "relaxed_in": "r²SCAN", "starting_structure": "a calculated one from the Materials Project"}, "ground_state": {"method": "r²SCAN", "program": "dft", "energy_above_hull_meV_per_atom": 25, "band_gap_eV": 6.05, "magnetic_order": "none"}, "notes_on_the_results": {"notes": ["With 2% less and more volume (steps of 0.02 in ln V), and the shape and atoms relaxed, the pressure changes by +3.28 and −3.03 GPa, which is a bulk modulus of 158 GPa.", "The r²SCAN gap changes by +41 meV when squeezed and by −53 meV when stretched. Those make no single slope. The squeezed side alone gives a dE/d ln V of −2.06 eV and the stretched side −2.67, and neither counts as a result.", "The least direct gap changes by +41 meV when squeezed and by −54 meV when stretched. Those make no single slope. The squeezed side alone gives a dE/d ln V of −2.07 eV and the stretched side −2.68, and neither counts as a result.", "The remaining notes are on the crystal's structure and ground state.", "The crystal lies 25 meV per atom above another structure of this formula, a measured one (COD 9005017) in space group P3_221."]}, "run_times": {"this_property": ["r²SCAN relaxation in a fixed cell, 3 runs (6 atoms, 7×7×7 k-mesh, 1 step): 4 to 5 s each on 4 vCPUs (AMD EPYC), summing to 14 s.", "r²SCAN single point with band energies, 3 runs (6 atoms, 5×5×5 k-mesh, bands at 21 k-points): 4 to 5 s each on 4 vCPUs (AMD EPYC), summing to 13 s.", "Together these used 1.8 vCPU-minutes."]}}